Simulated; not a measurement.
{"formula": "Ni2AsSe2", "space_group": "P6_3/mmc", "property": "optical response and colour of a metal", "method": {"name": "r²SCAN+rVV10", "program": "dft", "known_error": "In our tests on 21 metals, its reflectance near 633 nm missed the measured one by 4 percentage points in the median, but by 19 to 28 in copper, TiN and AuAl₂, and in an earlier test by 38 in VN."}, "notes": ["The spectrum is that of independent particles, without local fields or spin–orbit coupling. The free electrons' damping isn't calculated, but taken as 0.1 eV. The transitions between bands are smeared by 0.1 eV, and their lifetimes, which would smooth peaks and dips, are left out.", "A reflectance is a flat surface's at normal incidence, and the colour is that of its mirror reflection in daylight. They and ε are means over polarisations. The film is free-standing and has that mean ε, and the sunlight is AM1.5G. The sphere is far smaller than the wavelength, and a value for a range is a mean over photon energy. The dip is the lowest clear local minimum from 390 to 750 nm, and its place is only rough.", "Local fields would change ε most for light polarised perpendicular to its layers.", "The lowest plasmon is taken as the first energy at which ε₁ rises through zero with an ε₂ under 2, or under 5 if that zero is sharp. The strongest peak of energy loss can lie far higher. Over 8 eV ε₁ often grazes zero, so the plasmon can be many eV wide, and another zero could have counted. Its energy hasn't been tested against measurement."], "values": {"unscreened_plasma_energy_of_free_electrons_eV": 3.39, "least_unscreened_plasma_energy_over_polarisations_eV": 2.85, "polarisation_of_plasmon_and_onset": "across c", "lowest_plasmon_eV": 20.77, "interband_onset_eV": null, "reflectance_percent": {"450 nm": 62, "550 nm": 57, "633 nm": 57, "650 nm": 56}, "permittivity_at_633_nm": {"ε1": 2.2, "ε2": 27}, "dip_in_reflectance": {"wavelength_nm": 740, "reflectance_percent": 51}, "interband_ε2": {"0.5 eV": 44, "0.75 eV": 37, "1 eV": 49, "1.25 eV": 28, "1.5 eV": 24, "2 eV": 26, "3 eV": 9.9, "5 eV": 7.6}, "colour_CIELAB": {"L*": 80, "a*": 1, "b*": -3, "C*": 3}, "sunlight_absorbed_by_an_opaque_piece_percent": 41, "daylight_through_a_10_nm_film_percent": 18, "width_of_hyperbolic_range_eV": 0.0, "absorption_of_a_small_sphere_in_water_um2_per_um3": {"400 to 700 nm": 15, "700 to 1350 nm": 5.0}, "mean_interband_ε2_from_800_to_2500_nm": 37}, "structure": {"cell": {"a": 3.594, "c": 14.903}, "sites": [["Ni", "4e", 0, 0, 0.1655], ["As", "2c", "1/3", "2/3", 0.25], ["Se", "4f", "1/3", "2/3", 0.5896]], "relaxed_in": "r²SCAN+rVV10", "starting_structure": "a guess, made by putting other elements into a structure that a learned potential had relaxed, and scaling its cell"}, "ground_state": {"method": "r²SCAN+rVV10", "program": "dft", "energy_above_hull_meV_per_atom": 11, "magnetic_order": "none"}, "notes_on_the_results": {"notes": ["The free electrons' plasma energy is 3.39 eV (3.6 across c and 2.8 along c). The plasmon is given for light polarised across c, where the crystal conducts best. That polarisation's ε₁ first rises through zero at 0.51 eV, but with an ε₂ of 52 that is too damped to count as a plasmon. The lowest zero that is sharp, or has little loss, is the plasmon at 20.77 eV.", "Up to 8 eV, the mean ε₂ of the transitions between bands has local peaks of 49 at 1.0 eV, 27 at 2.0 eV and 7.6 at 5.0 eV. For light polarised across c, the ε₂ of the transitions between bands is already over 1 at 0.3 eV, the lowest energy that is looked at, so no onset is given. A clear window, in which it stays under 1 just above the plasmon, is looked for only where the plasmon lies under 5 eV.", "At 633 nm, depending on the polarisation, it reflects 59% across c and 53% along c, a contrast of 6 points.", "Between 0.5 and 5 eV, a small sphere of it in water absorbs with its most prominent peak at 4.29 eV, where its cross-section for each volume is 80 μm² per μm³ and ε is −2.2 + 4.8i for the polarisation that absorbs most. The sphere's plasmon needs ε₁ near −3.5 and a small ε₂.", "From 6.60 eV to 7.38 eV, ε₁ is negative for one polarisation and positive for another, and that is the widest of several such stretches. But to count as hyperbolic it has to be larger in size than ε₂ in both, and no such range is 0.05 eV wide. Within that stretch it comes nearest at 7.06 eV, where ε is 0.79 + 3.9i across c and −0.57 + 2.8i along c."]}, "run_times": {"this_property": ["r²SCAN+rVV10 single point with independent-particle optics (10 atoms, 432 k-points, 154 bands, k·p interpolation between the k-points): 1.9 min on 4 vCPUs (Intel Xeon)."]}}